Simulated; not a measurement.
{"material": "amorphous Sc₀.₇Ca₀.₃O₁.₁₆N₀.₁₃ on GaN", "family": "amorphous insulators on GaN and silicon carbide", "design": {"channel": "GaN", "host": "Sc", "guest": "Ca", "share": 0.3, "nitrogen": 0.1}, "what": "one periodic stack of amorphous Sc₀.₇Ca₀.₃O₁.₁₆N₀.₁₃ and GaN(0001), with two interfaces", "formula": "Ca15Ga120Sc35H18N127O66", "method": "Quenched from the melt with the learned potential PET-MAD, and partly relaxed in r²SCAN with the channel's inner planes held. The barriers use this stack's line-up, HSE06 edges for the channel, and dielectric-dependent PBE0 edges for the vibrating glass. The channel is two mirrored halves, whose backs are capped with hydrogen and face each other across a gap.", "check_against_measurements": {"summary": "Barriers for holes were compared with 18 photoemission values from three groups, mostly of simple oxides on GaN. A change of insulator within one group's values was 0.63 eV off, against 1.03 eV for predicting no change, but among the metal oxides alone it was hardly better than predicting no change. Barriers for electrons failed the same check (1.6 eV off, no better than no change), and oxynitrides, the interface's own dipole and the other properties are unchecked.", "properties": {"barrier for holes": {"bar": "missed, with an error in a change of 0.63 eV, where 0.5 was allowed and predicting no change gives 1.03", "least_change_taken_as_resolved": "0.65 eV"}}, "failed": {"barrier for electrons": "an error in a change of 1.63 eV, against a bar of 0.50 and 1.60 for predicting no change"}}, "known_limit": "Against 12 measured cases on GaN and SiC, ten of this method's conduction edges were within about 0.8 eV, as often high as low. MgO's was about 3 eV too low, and that of an oxide of Al and Ti 1.5 eV too high. So a change in the barrier for electrons between insulators was no better than predicting none.", "caveats": ["By our own rule, a cell is partly crystallised if its cations' strongest Bragg peak is over half a perfect crystal's. Glassy ones have 0.15 to 0.4 of it, and some lie between.", "The hybrid's gaps of these glasses can miss those of real films by about 2 eV either way. Silica's is 9.9 eV against a measured 8.9 (Afanas'ev and Stesmans, 2000), and MgO's barriers on GaN are 2.3 eV for holes and 0.1 for electrons, against a measured 1.2 and 2.8 (Supardan and colleagues, 2019)."], "quench_ps": 13.8, "partly_crystallised": false, "strongest_bragg_peak_of_the_cations": 0.334, "barriers_ev": {"electrons": 1.386, "holes": 0.07}, "r2scan_gap_at_one_k_point_ev": 1.506, "largest_force_left_ev_angstrom": 0.069, "structure_from_learned_potential": {"lattice_angstrom": [[9.567, 5.524, 0.0], [-9.567, 5.524, 0.0], [0.0, 0.0, 47.069]], "sites_fractional": [["Ga", 0.0263, 0.5089, 0.5983], ["Ga", 0.1918, 0.8443, 0.5969], ["Ga", 0.9991, 0.9985, 0.598], ["Ga", 0.1594, 0.3298, 0.598], ["Ga", 0.3096, 0.6698, 0.6027], ["Ga", 0.3406, 0.1757, 0.5959], ["Ga", 0.4917, 0.5024, 0.5967], ["Ga", 0.6667, 0.8344, 0.5879], ["Ga", 0.4783, 0.9822, 0.5945], ["Ga", 0.668, 0.3432, 0.5978], ["Ga", 0.8429, 0.6693, 0.5896], ["Ga", 0.8247, 0.165, 0.5982], ["N", 0.1659, 0.6754, 0.5799], ["N", 0.3337, 0.0124, 0.5793], ["N", 0.1654, 0.1656, 0.5834], ["N", 0.3262, 0.5028, 0.5841], ["N", 0.4963, 0.8241, 0.5821], ["N", 0.5055, 0.3452, 0.5821], ["N", 0.6706, 0.6665, 0.5836], ["N", 0.8338, 0.0029, 0.5826], ["N", 0.6549, 0.1631, 0.5852], ["N", 0.8442, 0.5012, 0.5844], ["N", 0.0109, 0.837, 0.5838], ["N", 0.9921, 0.3278, 0.5833], ["Ga", 0.167, 0.6675, 0.5402], ["Ga", 0.3326, 0.0014, 0.5395], ["Ga", 0.1675, 0.1675, 0.5418], ["Ga", 0.3311, 0.5009, 0.5425], ["Ga", 0.4962, 0.831, 0.5404], ["Ga", 0.5002, 0.3342, 0.5411], ["Ga", 0.6652, 0.6642, 0.5396], ["Ga", 0.836, 0.0032, 0.5404], ["Ga", 0.6647, 0.1659, 0.5422], ["Ga", 0.8355, 0.4976, 0.5412], ["Ga", 0.0049, 0.8364, 0.541], ["Ga", 0.9997, 0.3329, 0.5417], ["N", 0.0, 0.5, 0.5273], ["N", 0.1667, 0.8333, 0.5273], ["N", 0.0, 0.0, 0.5273], ["N", 0.1667, 0.3333, 0.5273], ["N", 0.3333, 0.6667, 0.5273], ["N", 0.3333, 0.1667, 0.5273], ["N", 0.5, 0.5, 0.5273], ["N", 0.6667, 0.8333, 0.5273], ["N", 0.5, 0.0, 0.5273], ["N", 0.6667, 0.3333, 0.5273], ["N", 0.8333, 0.6667, 0.5273], ["N", 0.8333, 0.1667, 0.5273], ["Ga", 0.0, 0.5, 0.4857], ["Ga", 0.1667, 0.8333, 0.4857], ["Ga", 0.0, 0.0, 0.4857], ["Ga", 0.1667, 0.3333, 0.4857], ["Ga", 0.3333, 0.6667, 0.4857], ["Ga", 0.3333, 0.1667, 0.4857], ["Ga", 0.5, 0.5, 0.4857], ["Ga", 0.6667, 0.8333, 0.4857], ["Ga", 0.5, 0.0, 0.4857], ["Ga", 0.6667, 0.3333, 0.4857], ["Ga", 0.8333, 0.6667, 0.4857], ["Ga", 0.8333, 0.1667, 0.4857], ["N", 0.1667, 0.6667, 0.4721], ["N", 0.3333, 1.0, 0.4721], ["N", 0.1667, 0.1667, 0.4721], ["N", 0.3333, 0.5, 0.4721], ["N", 0.5, 0.8333, 0.4721], ["N", 0.5, 0.3333, 0.4721], ["N", 0.6667, 0.6667, 0.4721], ["N", 0.8333, 1.0, 0.4721], ["N", 0.6667, 0.1667, 0.4721], ["N", 0.8333, 0.5, 0.4721], ["N", 0.0, 0.8333, 0.4721], ["N", 1.0, 0.3333, 0.4721], ["Ga", 0.1667, 0.6667, 0.4306], ["Ga", 0.3333, 1.0, 0.4306], ["Ga", 0.1667, 0.1667, 0.4306], ["Ga", 0.3333, 0.5, 0.4306], ["Ga", 0.5, 0.8333, 0.4306], ["Ga", 0.5, 0.3333, 0.4306], ["Ga", 0.6667, 0.6667, 0.4306], ["Ga", 0.8333, 1.0, 0.4306], ["Ga", 0.6667, 0.1667, 0.4306], ["Ga", 0.8333, 0.5, 0.4306], ["Ga", 0.0, 0.8333, 0.4306], ["Ga", 1.0, 0.3333, 0.4306], ["N", 0.0, 0.5, 0.417], ["N", 0.1667, 0.8333, 0.417], ["N", 0.0, 0.0, 0.417], ["N", 0.1667, 0.3333, 0.417], ["N", 0.3333, 0.6667, 0.417], ["N", 0.3333, 0.1667, 0.417], ["N", 0.5, 0.5, 0.417], ["N", 0.6667, 0.8333, 0.417], ["N", 0.5, 0.0, 0.417], ["N", 0.6667, 0.3333, 0.417], ["N", 0.8333, 0.6667, 0.417], ["N", 0.8333, 0.1667, 0.417], ["Ga", 0.0, 0.5, 0.3754], ["Ga", 0.1667, 0.8333, 0.3754], ["Ga", 0.0, 0.0, 0.3754], ["Ga", 0.1667, 0.3333, 0.3754], ["Ga", 0.3333, 0.6667, 0.3754], ["Ga", 0.3333, 0.1667, 0.3754], ["Ga", 0.5, 0.5, 0.3754], ["Ga", 0.6667, 0.8333, 0.3754], ["Ga", 0.5, 0.0, 0.3754], ["Ga", 0.6667, 0.3333, 0.3754], ["Ga", 0.8333, 0.6667, 0.3754], ["Ga", 0.8333, 0.1667, 0.3754], ["N", 0.1667, 0.6667, 0.3618], ["N", 0.3333, 1.0, 0.3618], ["N", 0.1667, 0.1667, 0.3618], ["N", 0.3333, 0.5, 0.3618], ["N", 0.5, 0.8333, 0.3618], ["N", 0.5, 0.3333, 0.3618], ["N", 0.6667, 0.6667, 0.3618], ["N", 0.8333, 1.0, 0.3618], ["N", 0.6667, 0.1667, 0.3618], ["N", 0.8333, 0.5, 0.3618], ["N", 0.0, 0.8333, 0.3618], ["N", 1.0, 0.3333, 0.3618], ["H", 0.3333, 1.0, 0.3401], ["H", 0.1667, 0.1667, 0.3401], ["H", 0.3333, 0.5, 0.3401], ["H", 0.5, 0.8333, 0.3401], ["H", 0.6667, 0.6667, 0.3401], ["H", 0.6667, 0.1667, 0.3401], ["H", 0.8333, 0.5, 0.3401], ["H", 0.0, 0.8333, 0.3401], ["H", 1.0, 0.3333, 0.3401], ["Ga", 0.9996, 0.4984, 0.008], ["Ga", 0.1703, 0.8357, 0.9996], ["Ga", 0.0027, 0.9985, 0.0006], ["Ga", 0.1702, 0.335, 0.0009], ["Ga", 0.3372, 0.6673, 0.9993], ["Ga", 0.3378, 0.1682, 0.0003], ["Ga", 0.5015, 0.4988, 0.0001], ["Ga", 0.6675, 0.8336, 0.9993], ["Ga", 0.5034, 0.0004, 0.9988], ["Ga", 0.669, 0.3344, 0.9974], ["Ga", 0.8355, 0.6665, 0.9996], ["Ga", 0.8328, 0.1661, 0.9982], ["N", 0.1689, 0.6669, 0.0131], ["N", 0.3363, 0.9983, 0.0136], ["N", 0.1677, 0.167, 0.0141], ["N", 0.3345, 0.5023, 0.0142], ["N", 0.5009, 0.8332, 0.0131], ["N", 0.5047, 0.3343, 0.0144], ["N", 0.6704, 0.6688, 0.0136], ["N", 0.8351, 0.0003, 0.0128], ["N", 0.6677, 0.1672, 0.013], ["N", 0.8339, 0.5004, 0.0141], ["N", 0.0028, 0.8317, 0.0136], ["N", 0.0002, 0.3312, 0.0137], ["Ga", 0.1692, 0.6689, 0.0558], ["Ga", 0.3345, 0.0003, 0.0549], ["Ga", 0.1672, 0.1665, 0.0553], ["Ga", 0.3341, 0.5005, 0.0552], ["Ga", 0.5007, 0.8339, 0.0548], ["Ga", 0.5009, 0.3335, 0.055], ["Ga", 0.6669, 0.6671, 0.0549], ["Ga", 0.8333, 0.9998, 0.0546], ["Ga", 0.6665, 0.167, 0.0544], ["Ga", 0.8306, 0.4997, 0.0559], ["Ga", 0.0003, 0.833, 0.0551], ["Ga", 0.9997, 0.3305, 0.0559], ["N", 0.0, 0.5, 0.0688], ["N", 0.1667, 0.8333, 0.0688], ["N", 0.0, 0.0, 0.0688], ["N", 0.1667, 0.3333, 0.0688], ["N", 0.3333, 0.6667, 0.0688], ["N", 0.3333, 0.1667, 0.0688], ["N", 0.5, 0.5, 0.0688], ["N", 0.6667, 0.8333, 0.0688], ["N", 0.5, 0.0, 0.0688], ["N", 0.6667, 0.3333, 0.0688], ["N", 0.8333, 0.6667, 0.0688], ["N", 0.8333, 0.1667, 0.0688], ["Ga", 0.0, 0.5, 0.1104], ["Ga", 0.1667, 0.8333, 0.1104], ["Ga", 0.0, 0.0, 0.1104], ["Ga", 0.1667, 0.3333, 0.1104], ["Ga", 0.3333, 0.6667, 0.1104], ["Ga", 0.3333, 0.1667, 0.1104], ["Ga", 0.5, 0.5, 0.1104], ["Ga", 0.6667, 0.8333, 0.1104], ["Ga", 0.5, 0.0, 0.1104], ["Ga", 0.6667, 0.3333, 0.1104], ["Ga", 0.8333, 0.6667, 0.1104], ["Ga", 0.8333, 0.1667, 0.1104], ["N", 0.1667, 0.6667, 0.124], ["N", 0.3333, 1.0, 0.124], ["N", 0.1667, 0.1667, 0.124], ["N", 0.3333, 0.5, 0.124], ["N", 0.5, 0.8333, 0.124], ["N", 0.5, 0.3333, 0.124], ["N", 0.6667, 0.6667, 0.124], ["N", 0.8333, 1.0, 0.124], ["N", 0.6667, 0.1667, 0.124], ["N", 0.8333, 0.5, 0.124], ["N", 0.0, 0.8333, 0.124], ["N", 1.0, 0.3333, 0.124], ["Ga", 0.1667, 0.6667, 0.1655], ["Ga", 0.3333, 1.0, 0.1655], ["Ga", 0.1667, 0.1667, 0.1655], ["Ga", 0.3333, 0.5, 0.1655], ["Ga", 0.5, 0.8333, 0.1655], ["Ga", 0.5, 0.3333, 0.1655], ["Ga", 0.6667, 0.6667, 0.1655], ["Ga", 0.8333, 1.0, 0.1655], ["Ga", 0.6667, 0.1667, 0.1655], ["Ga", 0.8333, 0.5, 0.1655], ["Ga", 0.0, 0.8333, 0.1655], ["Ga", 1.0, 0.3333, 0.1655], ["N", 0.0, 0.5, 0.1791], ["N", 0.1667, 0.8333, 0.1791], ["N", 0.0, 0.0, 0.1791], ["N", 0.1667, 0.3333, 0.1791], ["N", 0.3333, 0.6667, 0.1791], ["N", 0.3333, 0.1667, 0.1791], ["N", 0.5, 0.5, 0.1791], ["N", 0.6667, 0.8333, 0.1791], ["N", 0.5, 0.0, 0.1791], ["N", 0.6667, 0.3333, 0.1791], ["N", 0.8333, 0.6667, 0.1791], ["N", 0.8333, 0.1667, 0.1791], ["Ga", 0.0, 0.5, 0.2207], ["Ga", 0.1667, 0.8333, 0.2207], ["Ga", 0.0, 0.0, 0.2207], ["Ga", 0.1667, 0.3333, 0.2207], ["Ga", 0.3333, 0.6667, 0.2207], ["Ga", 0.3333, 0.1667, 0.2207], ["Ga", 0.5, 0.5, 0.2207], ["Ga", 0.6667, 0.8333, 0.2207], ["Ga", 0.5, 0.0, 0.2207], ["Ga", 0.6667, 0.3333, 0.2207], ["Ga", 0.8333, 0.6667, 0.2207], ["Ga", 0.8333, 0.1667, 0.2207], ["N", 0.1667, 0.6667, 0.2343], ["N", 0.3333, 1.0, 0.2343], ["N", 0.1667, 0.1667, 0.2343], ["N", 0.3333, 0.5, 0.2343], ["N", 0.5, 0.8333, 0.2343], ["N", 0.5, 0.3333, 0.2343], ["N", 0.6667, 0.6667, 0.2343], ["N", 0.8333, 1.0, 0.2343], ["N", 0.6667, 0.1667, 0.2343], ["N", 0.8333, 0.5, 0.2343], ["N", 0.0, 0.8333, 0.2343], ["N", 1.0, 0.3333, 0.2343], ["H", 0.3333, 1.0, 0.256], ["H", 0.1667, 0.1667, 0.256], ["H", 0.3333, 0.5, 0.256], ["H", 0.5, 0.8333, 0.256], ["H", 0.6667, 0.6667, 0.256], ["H", 0.6667, 0.1667, 0.256], ["H", 0.8333, 0.5, 0.256], ["H", 0.0, 0.8333, 0.256], ["H", 1.0, 0.3333, 0.256], ["O", 0.9315, 0.7456, 0.855], ["O", 0.1403, 0.2879, 0.637], ["Sc", 0.825, 0.0816, 0.7889], ["O", 0.7999, 0.4158, 0.8492], ["N", 0.266, 0.1208, 0.7387], ["Sc", 0.1891, 0.1963, 0.7683], ["Sc", 0.5185, 0.845, 0.9301], ["O", 0.3392, 0.8363, 0.9084], ["O", 0.0006, 0.0933, 0.6927], ["O", 0.4399, 0.9658, 0.7581], ["Sc", 0.0117, 0.8303, 0.9352], ["O", 0.5929, 0.4915, 0.6964], ["O", 0.0311, 0.0958, 0.803], ["O", 0.6668, 0.0029, 0.9085], ["Sc", 0.5124, 0.3678, 0.6596], ["Sc", 0.3483, 0.0152, 0.9376], ["Ca", 0.4081, 0.9665, 0.8082], ["Ca", 0.5787, 0.1377, 0.6488], ["O", 0.0154, 0.9926, 0.9612], ["O", 0.4918, 0.2087, 0.6865], ["O", 0.6281, 0.9682, 0.8081], ["O", 0.6597, 0.8307, 0.9594], ["O", 0.192, 0.5283, 0.9073], ["O", 0.4798, 0.0493, 0.8546], ["O", 0.9969, 0.5795, 0.7359], ["O", 0.4243, 0.3192, 0.8604], ["Ca", 0.811, 0.9755, 0.6634], ["O", 0.5808, 0.2781, 0.7421], ["Sc", 0.503, 0.3324, 0.9404], ["O", 0.0004, 0.847, 0.7388], ["Sc", 0.1141, 0.2992, 0.8231], ["O", 0.8738, 0.7663, 0.8008], ["Sc", 0.1491, 0.2706, 0.711], ["O", 0.7576, 0.5824, 0.7544], ["Sc", 0.2913, 0.4754, 0.6542], ["N", 0.1551, 0.5424, 0.631], ["Sc", 0.2312, 0.9268, 0.7411], ["O", 0.1772, 0.8307, 0.9598], ["O", 0.6281, 0.4028, 0.8065], ["Sc", 0.3453, 0.5287, 0.7738], ["O", 0.3394, 0.3426, 0.9136], ["Ca", 0.8502, 0.0095, 0.9332], ["O", 0.0077, 0.6552, 0.9185], ["Sc", 0.7851, 0.749, 0.8762], ["Ca", 0.1683, 0.1129, 0.6577], ["Ca", 0.56, 0.7498, 0.8287], ["O", 0.177, 0.0164, 0.8513], ["Sc", 0.2907, 0.9333, 0.8715], ["O", 0.8089, 0.2678, 0.7798], ["O", 0.4721, 0.5074, 0.636], ["Sc", 0.6656, 0.6638, 0.9408], ["O", 0.0523, 0.1473, 0.909], ["O", 0.7977, 0.8991, 0.851], ["Sc", 0.4804, 0.4296, 0.8227], ["Sc", 0.1715, 0.6473, 0.806], ["O", 0.8106, 0.3247, 0.907], ["O", 0.423, 0.6779, 0.7423], ["O", 0.2846, 0.8579, 0.7043], ["O", 0.842, 0.6685, 0.9602], ["Ca", 0.5318, 0.0761, 0.7167], ["O", 0.0841, 0.401, 0.7009], ["N", 0.3477, 0.867, 0.6252], ["O", 0.6404, 0.5881, 0.851], ["Sc", 0.9851, 0.927, 0.8303], ["Sc", 0.1726, 0.1741, 0.9429], ["Sc", 0.8164, 0.4897, 0.927], ["Ca", 0.7001, 0.0439, 0.8566], ["Sc", 0.8944, 0.3732, 0.8203], ["O", 0.0962, 0.4813, 0.8388], ["O", 0.252, 0.7697, 0.8458], ["N", 0.4988, 0.5032, 0.9609], ["O", 0.3737, 0.1843, 0.6341], ["O", 0.3111, 0.3312, 0.683], ["O", 0.1746, 0.3401, 0.9616], ["Sc", 0.6827, 0.1772, 0.9355], ["Sc", 0.81, 0.5823, 0.8294], ["O", 0.8016, 0.1555, 0.6374], ["O", 0.8909, 0.1972, 0.83], ["O", 0.2973, 0.3447, 0.8014], ["O", 0.3294, 0.668, 0.9592], ["O", 0.0138, 0.1753, 0.7484], ["Sc", 0.7085, 0.3866, 0.7702], ["Sc", 0.9099, 0.9623, 0.7275], ["O", 0.3967, 0.575, 0.855], ["N", 0.7407, 0.9098, 0.7595], ["O", 0.6719, 0.3675, 0.6369], ["O", 0.3766, 0.7242, 0.7978], ["Ca", 0.217, 0.6306, 0.717], ["O", 0.5032, 0.1715, 0.915], ["Sc", 0.9755, 0.6933, 0.7668], ["O", 0.6535, 0.5059, 0.909], ["Ca", 0.9848, 0.3734, 0.7477], ["O", 0.1748, 0.8095, 0.7818], ["O", 0.5419, 0.6058, 0.7938], ["O", 0.9386, 0.5545, 0.7998], ["Ca", 0.6004, 0.276, 0.8731], ["O", 0.7773, 0.8136, 0.7001], ["O", 0.3628, 0.6496, 0.6791], ["Ca", 0.8256, 0.6337, 0.7081], ["Sc", 0.2162, 0.1739, 0.8802], ["Sc", 0.3739, 0.8292, 0.6683], ["O", 0.5113, 0.6619, 0.9125], ["Sc", 0.2452, 0.6039, 0.8666], ["Ca", 0.0099, 0.3158, 0.8939], ["O", 0.5069, 0.9919, 0.9587], ["O", 0.1942, 0.9948, 0.91], ["O", 0.1505, 0.2867, 0.8617], ["O", 0.303, 0.3822, 0.7434], ["Ca", 0.9823, 0.3476, 0.6564], ["Sc", 0.5231, 0.8501, 0.767], ["Sc", 0.7224, 0.7226, 0.7733], ["Sc", 0.4414, 0.3025, 0.7193], ["Ca", 0.5454, 0.6669, 0.7038], ["O", 0.1418, 0.4682, 0.784], ["Sc", 0.3355, 0.4998, 0.9393], ["Sc", 0.4788, 0.4946, 0.8838], ["N", 0.689, 0.3494, 0.9579], ["Sc", 0.1897, 0.6831, 0.9314], ["O", 0.8297, 0.1663, 0.9597], ["O", 0.5688, 0.9661, 0.678], ["O", 0.9674, 0.9616, 0.6354], ["O", 0.8402, 0.8126, 0.9154], ["N", 0.3392, 0.1649, 0.961]]}, "structure_after_r2scan": {"lattice_angstrom": [[9.567, 5.524, 0.0], [-9.567, 5.524, 0.0], [0.0, 0.0, 47.069]], "sites_fractional": [["Ga", 0.0254, 0.5082, 0.5983], ["Ga", 0.1911, 0.8437, 0.597], ["Ga", 0.9986, 0.9978, 0.5978], ["Ga", 0.1596, 0.3292, 0.5978], ["Ga", 0.3084, 0.67, 0.6032], ["Ga", 0.3405, 0.1748, 0.596], ["Ga", 0.491, 0.5017, 0.5968], ["Ga", 0.6666, 0.8339, 0.588], ["Ga", 0.4779, 0.9815, 0.595], ["Ga", 0.6674, 0.3425, 0.5981], ["Ga", 0.8422, 0.6686, 0.5903], ["Ga", 0.8238, 0.1638, 0.5982], ["N", 0.1657, 0.6749, 0.5799], ["N", 0.3338, 0.0114, 0.5794], ["N", 0.1656, 0.1651, 0.5833], ["N", 0.3259, 0.5021, 0.5839], ["N", 0.4965, 0.8242, 0.5822], ["N", 0.5052, 0.3447, 0.5821], ["N", 0.67, 0.6658, 0.5834], ["N", 0.8337, 0.0023, 0.5825], ["N", 0.6544, 0.1625, 0.5851], ["N", 0.8432, 0.5006, 0.5844], ["N", 0.0098, 0.836, 0.5838], ["N", 0.9919, 0.3272, 0.5832], ["Ga", 0.1672, 0.6676, 0.5404], ["Ga", 0.3326, 0.0014, 0.5397], ["Ga", 0.1675, 0.1674, 0.5419], ["Ga", 0.3309, 0.5008, 0.5426], ["Ga", 0.4961, 0.831, 0.5406], ["Ga", 0.5002, 0.3341, 0.5413], ["Ga", 0.6652, 0.664, 0.5399], ["Ga", 0.836, 0.0034, 0.5406], ["Ga", 0.6643, 0.1658, 0.5425], ["Ga", 0.8355, 0.4977, 0.5414], ["Ga", 0.0048, 0.8361, 0.5413], ["Ga", 0.9995, 0.3327, 0.5418], ["N", 0.0, 0.5, 0.5273], ["N", 0.1667, 0.8333, 0.5273], ["N", 0.0, 0.0, 0.5273], ["N", 0.1667, 0.3333, 0.5273], ["N", 0.3333, 0.6667, 0.5273], ["N", 0.3333, 0.1667, 0.5273], ["N", 0.5, 0.5, 0.5273], ["N", 0.6667, 0.8333, 0.5273], ["N", 0.5, 0.0, 0.5273], ["N", 0.6667, 0.3333, 0.5273], ["N", 0.8333, 0.6667, 0.5273], ["N", 0.8333, 0.1667, 0.5273], ["Ga", 0.0, 0.5, 0.4857], ["Ga", 0.1667, 0.8333, 0.4857], ["Ga", 0.0, 0.0, 0.4857], ["Ga", 0.1667, 0.3333, 0.4857], ["Ga", 0.3333, 0.6667, 0.4857], ["Ga", 0.3333, 0.1667, 0.4857], ["Ga", 0.5, 0.5, 0.4857], ["Ga", 0.6667, 0.8333, 0.4857], ["Ga", 0.5, 0.0, 0.4857], ["Ga", 0.6667, 0.3333, 0.4857], ["Ga", 0.8333, 0.6667, 0.4857], ["Ga", 0.8333, 0.1667, 0.4857], ["N", 0.1667, 0.6667, 0.4721], ["N", 0.3333, 1.0, 0.4721], ["N", 0.1667, 0.1667, 0.4721], ["N", 0.3333, 0.5, 0.4721], ["N", 0.5, 0.8333, 0.4721], ["N", 0.5, 0.3333, 0.4721], ["N", 0.6667, 0.6667, 0.4721], ["N", 0.8333, 1.0, 0.4721], ["N", 0.6667, 0.1667, 0.4721], ["N", 0.8333, 0.5, 0.4721], ["N", 0.0, 0.8333, 0.4721], ["N", 1.0, 0.3333, 0.4721], ["Ga", 0.1667, 0.6667, 0.4306], ["Ga", 0.3333, 1.0, 0.4306], ["Ga", 0.1667, 0.1667, 0.4306], ["Ga", 0.3333, 0.5, 0.4306], ["Ga", 0.5, 0.8333, 0.4306], ["Ga", 0.5, 0.3333, 0.4306], ["Ga", 0.6667, 0.6667, 0.4306], ["Ga", 0.8333, 1.0, 0.4306], ["Ga", 0.6667, 0.1667, 0.4306], ["Ga", 0.8333, 0.5, 0.4306], ["Ga", 0.0, 0.8333, 0.4306], ["Ga", 1.0, 0.3333, 0.4306], ["N", 0.0, 0.5, 0.417], ["N", 0.1667, 0.8333, 0.417], ["N", 0.0, 0.0, 0.417], ["N", 0.1667, 0.3333, 0.417], ["N", 0.3333, 0.6667, 0.417], ["N", 0.3333, 0.1667, 0.417], ["N", 0.5, 0.5, 0.417], ["N", 0.6667, 0.8333, 0.417], ["N", 0.5, 0.0, 0.417], ["N", 0.6667, 0.3333, 0.417], ["N", 0.8333, 0.6667, 0.417], ["N", 0.8333, 0.1667, 0.417], ["Ga", 0.0, 0.5, 0.3754], ["Ga", 0.1667, 0.8333, 0.3754], ["Ga", 0.0, 0.0, 0.3754], ["Ga", 0.1667, 0.3333, 0.3754], ["Ga", 0.3333, 0.6667, 0.3754], ["Ga", 0.3333, 0.1667, 0.3754], ["Ga", 0.5, 0.5, 0.3754], ["Ga", 0.6667, 0.8333, 0.3754], ["Ga", 0.5, 0.0, 0.3754], ["Ga", 0.6667, 0.3333, 0.3754], ["Ga", 0.8333, 0.6667, 0.3754], ["Ga", 0.8333, 0.1667, 0.3754], ["N", 0.1667, 0.6667, 0.3618], ["N", 0.3333, 1.0, 0.3618], ["N", 0.1667, 0.1667, 0.3618], ["N", 0.3333, 0.5, 0.3618], ["N", 0.5, 0.8333, 0.3618], ["N", 0.5, 0.3333, 0.3618], ["N", 0.6667, 0.6667, 0.3618], ["N", 0.8333, 1.0, 0.3618], ["N", 0.6667, 0.1667, 0.3618], ["N", 0.8333, 0.5, 0.3618], ["N", 0.0, 0.8333, 0.3618], ["N", 1.0, 0.3333, 0.3618], ["H", 0.3333, 1.0, 0.3401], ["H", 0.1667, 0.1667, 0.3401], ["H", 0.3333, 0.5, 0.3401], ["H", 0.5, 0.8333, 0.3401], ["H", 0.6667, 0.6667, 0.3401], ["H", 0.6667, 0.1667, 0.3401], ["H", 0.8333, 0.5, 0.3401], ["H", 0.0, 0.8333, 0.3401], ["H", 1.0, 0.3333, 0.3401], ["Ga", 0.9985, 0.4978, 0.0078], ["Ga", 0.1686, 0.8348, 0.9994], ["Ga", 0.0014, 0.998, 0.0003], ["Ga", 0.1687, 0.3333, 0.0007], ["Ga", 0.3355, 0.6661, 0.9993], ["Ga", 0.3358, 0.1671, 0.0], ["Ga", 0.4996, 0.4977, 0.9998], ["Ga", 0.666, 0.8326, 0.9991], ["Ga", 0.5016, 0.9991, 0.9988], ["Ga", 0.6678, 0.3335, 0.9972], ["Ga", 0.8341, 0.6659, 0.9995], ["Ga", 0.8308, 0.1647, 0.9983], ["N", 0.168, 0.6665, 0.0131], ["N", 0.3349, 0.9973, 0.0135], ["N", 0.1663, 0.1658, 0.014], ["N", 0.3328, 0.5011, 0.0141], ["N", 0.4998, 0.8323, 0.013], ["N", 0.5033, 0.3333, 0.0141], ["N", 0.6689, 0.668, 0.0134], ["N", 0.8338, 0.9991, 0.0128], ["N", 0.6661, 0.1661, 0.013], ["N", 0.8329, 0.5, 0.014], ["N", 0.0017, 0.8314, 0.0135], ["N", 0.9989, 0.3304, 0.0136], ["Ga", 0.1691, 0.6689, 0.0556], ["Ga", 0.3344, 0.0003, 0.0547], ["Ga", 0.167, 0.1662, 0.0551], ["Ga", 0.3339, 0.5004, 0.0551], ["Ga", 0.5005, 0.8339, 0.0547], ["Ga", 0.5006, 0.3333, 0.0548], ["Ga", 0.6667, 0.667, 0.0547], ["Ga", 0.8332, 0.9996, 0.0545], ["Ga", 0.6661, 0.1668, 0.0543], ["Ga", 0.8303, 0.4997, 0.0557], ["Ga", 0.0001, 0.8331, 0.0549], ["Ga", 0.9996, 0.3304, 0.0557], ["N", 0.0, 0.5, 0.0688], ["N", 0.1667, 0.8333, 0.0688], ["N", 0.0, 0.0, 0.0688], ["N", 0.1667, 0.3333, 0.0688], ["N", 0.3333, 0.6667, 0.0688], ["N", 0.3333, 0.1667, 0.0688], ["N", 0.5, 0.5, 0.0688], ["N", 0.6667, 0.8333, 0.0688], ["N", 0.5, 0.0, 0.0688], ["N", 0.6667, 0.3333, 0.0688], ["N", 0.8333, 0.6667, 0.0688], ["N", 0.8333, 0.1667, 0.0688], ["Ga", 0.0, 0.5, 0.1104], ["Ga", 0.1667, 0.8333, 0.1104], ["Ga", 0.0, 0.0, 0.1104], ["Ga", 0.1667, 0.3333, 0.1104], ["Ga", 0.3333, 0.6667, 0.1104], ["Ga", 0.3333, 0.1667, 0.1104], ["Ga", 0.5, 0.5, 0.1104], ["Ga", 0.6667, 0.8333, 0.1104], ["Ga", 0.5, 0.0, 0.1104], ["Ga", 0.6667, 0.3333, 0.1104], ["Ga", 0.8333, 0.6667, 0.1104], ["Ga", 0.8333, 0.1667, 0.1104], ["N", 0.1667, 0.6667, 0.124], ["N", 0.3333, 1.0, 0.124], ["N", 0.1667, 0.1667, 0.124], ["N", 0.3333, 0.5, 0.124], ["N", 0.5, 0.8333, 0.124], ["N", 0.5, 0.3333, 0.124], ["N", 0.6667, 0.6667, 0.124], ["N", 0.8333, 1.0, 0.124], ["N", 0.6667, 0.1667, 0.124], ["N", 0.8333, 0.5, 0.124], ["N", 0.0, 0.8333, 0.124], ["N", 1.0, 0.3333, 0.124], ["Ga", 0.1667, 0.6667, 0.1655], ["Ga", 0.3333, 1.0, 0.1655], ["Ga", 0.1667, 0.1667, 0.1655], ["Ga", 0.3333, 0.5, 0.1655], ["Ga", 0.5, 0.8333, 0.1655], ["Ga", 0.5, 0.3333, 0.1655], ["Ga", 0.6667, 0.6667, 0.1655], ["Ga", 0.8333, 1.0, 0.1655], ["Ga", 0.6667, 0.1667, 0.1655], ["Ga", 0.8333, 0.5, 0.1655], ["Ga", 0.0, 0.8333, 0.1655], ["Ga", 1.0, 0.3333, 0.1655], ["N", 0.0, 0.5, 0.1791], ["N", 0.1667, 0.8333, 0.1791], ["N", 0.0, 0.0, 0.1791], ["N", 0.1667, 0.3333, 0.1791], ["N", 0.3333, 0.6667, 0.1791], ["N", 0.3333, 0.1667, 0.1791], ["N", 0.5, 0.5, 0.1791], ["N", 0.6667, 0.8333, 0.1791], ["N", 0.5, 0.0, 0.1791], ["N", 0.6667, 0.3333, 0.1791], ["N", 0.8333, 0.6667, 0.1791], ["N", 0.8333, 0.1667, 0.1791], ["Ga", 0.0, 0.5, 0.2207], ["Ga", 0.1667, 0.8333, 0.2207], ["Ga", 0.0, 0.0, 0.2207], ["Ga", 0.1667, 0.3333, 0.2207], ["Ga", 0.3333, 0.6667, 0.2207], ["Ga", 0.3333, 0.1667, 0.2207], ["Ga", 0.5, 0.5, 0.2207], ["Ga", 0.6667, 0.8333, 0.2207], ["Ga", 0.5, 0.0, 0.2207], ["Ga", 0.6667, 0.3333, 0.2207], ["Ga", 0.8333, 0.6667, 0.2207], ["Ga", 0.8333, 0.1667, 0.2207], ["N", 0.1667, 0.6667, 0.2343], ["N", 0.3333, 1.0, 0.2343], ["N", 0.1667, 0.1667, 0.2343], ["N", 0.3333, 0.5, 0.2343], ["N", 0.5, 0.8333, 0.2343], ["N", 0.5, 0.3333, 0.2343], ["N", 0.6667, 0.6667, 0.2343], ["N", 0.8333, 1.0, 0.2343], ["N", 0.6667, 0.1667, 0.2343], ["N", 0.8333, 0.5, 0.2343], ["N", 0.0, 0.8333, 0.2343], ["N", 1.0, 0.3333, 0.2343], ["H", 0.3333, 1.0, 0.256], ["H", 0.1667, 0.1667, 0.256], ["H", 0.3333, 0.5, 0.256], ["H", 0.5, 0.8333, 0.256], ["H", 0.6667, 0.6667, 0.256], ["H", 0.6667, 0.1667, 0.256], ["H", 0.8333, 0.5, 0.256], ["H", 0.0, 0.8333, 0.256], ["H", 1.0, 0.3333, 0.256], ["O", 0.9254, 0.7467, 0.8554], ["O", 0.1408, 0.2883, 0.6365], ["Sc", 0.8142, 0.0769, 0.7918], ["O", 0.7911, 0.4173, 0.8498], ["N", 0.2802, 0.1235, 0.741], ["Sc", 0.1911, 0.1965, 0.7683], ["Sc", 0.512, 0.8392, 0.9306], ["O", 0.3299, 0.8283, 0.908], ["O", 0.002, 0.0935, 0.6921], ["O", 0.4366, 0.9619, 0.7586], ["Sc", 0.0061, 0.8269, 0.9349], ["O", 0.5919, 0.4935, 0.6963], ["O", 0.022, 0.0982, 0.8033], ["O", 0.659, 0.9963, 0.9085], ["Sc", 0.5111, 0.3682, 0.6602], ["Sc", 0.3427, 0.0107, 0.9376], ["Ca", 0.3989, 0.9569, 0.8092], ["Ca", 0.5775, 0.1383, 0.6496], ["O", 0.0113, 0.9912, 0.9608], ["O", 0.49, 0.2094, 0.6867], ["O", 0.6181, 0.9618, 0.8092], ["O", 0.6553, 0.8273, 0.9594], ["O", 0.183, 0.5213, 0.9078], ["O", 0.4711, 0.0452, 0.8551], ["O", 0.989, 0.5707, 0.7373], ["O", 0.4213, 0.3171, 0.8602], ["Ca", 0.812, 0.9736, 0.6641], ["O", 0.5985, 0.2862, 0.7404], ["Sc", 0.4982, 0.3288, 0.9403], ["O", 0.0037, 0.8498, 0.739], ["Sc", 0.1101, 0.3009, 0.8224], ["O", 0.8742, 0.767, 0.8008], ["Sc", 0.1493, 0.272, 0.7108], ["O", 0.7564, 0.5867, 0.7544], ["Sc", 0.2914, 0.4753, 0.6546], ["N", 0.1529, 0.5412, 0.6308], ["Sc", 0.2326, 0.9255, 0.7421], ["O", 0.1721, 0.8271, 0.9597], ["O", 0.6279, 0.4068, 0.8054], ["Sc", 0.3422, 0.5265, 0.7743], ["O", 0.3344, 0.3383, 0.9134], ["Ca", 0.8461, 0.0077, 0.9328], ["O", 0.0019, 0.651, 0.9186], ["Sc", 0.778, 0.75, 0.8758], ["Ca", 0.1676, 0.1132, 0.6576], ["Ca", 0.5505, 0.7443, 0.8295], ["O", 0.1718, 0.0143, 0.8508], ["Sc", 0.2816, 0.9291, 0.8716], ["O", 0.8088, 0.2637, 0.7814], ["O", 0.4716, 0.508, 0.6359], ["Sc", 0.6614, 0.6605, 0.9407], ["O", 0.0463, 0.1456, 0.908], ["O", 0.791, 0.8983, 0.8502], ["Sc", 0.4784, 0.4268, 0.8224], ["Sc", 0.1649, 0.6418, 0.8066], ["O", 0.8024, 0.3177, 0.9063], ["O", 0.4182, 0.6749, 0.7426], ["O", 0.2812, 0.8556, 0.7046], ["O", 0.8377, 0.6672, 0.9601], ["Ca", 0.5291, 0.0767, 0.7177], ["O", 0.0833, 0.4012, 0.7005], ["N", 0.3474, 0.8654, 0.6253], ["O", 0.6338, 0.5883, 0.8507], ["Sc", 0.9795, 0.9274, 0.8303], ["Sc", 0.168, 0.1707, 0.9418], ["Sc", 0.8104, 0.4846, 0.9257], ["Ca", 0.6892, 0.0385, 0.8582], ["Sc", 0.887, 0.3706, 0.8219], ["O", 0.0893, 0.4794, 0.8398], ["O", 0.2454, 0.7676, 0.8454], ["N", 0.4935, 0.4993, 0.9606], ["O", 0.3725, 0.1826, 0.6341], ["O", 0.3109, 0.3307, 0.6824], ["O", 0.1708, 0.335, 0.9616], ["Sc", 0.6772, 0.1729, 0.9355], ["Sc", 0.8059, 0.5832, 0.8296], ["O", 0.7999, 0.1524, 0.6372], ["O", 0.8816, 0.1955, 0.8334], ["O", 0.2951, 0.343, 0.8014], ["O", 0.3244, 0.664, 0.9592], ["O", 0.0208, 0.1748, 0.7468], ["Sc", 0.7177, 0.393, 0.7702], ["Sc", 0.9103, 0.9635, 0.7282], ["O", 0.389, 0.5749, 0.8562], ["N", 0.7388, 0.911, 0.7604], ["O", 0.6716, 0.3675, 0.6369], ["O", 0.3691, 0.7172, 0.7979], ["Ca", 0.2122, 0.6284, 0.7176], ["O", 0.4981, 0.1673, 0.9153], ["Sc", 0.9739, 0.6954, 0.7673], ["O", 0.6457, 0.5, 0.9088], ["Ca", 0.9809, 0.3653, 0.7487], ["O", 0.172, 0.8056, 0.7822], ["O", 0.538, 0.6058, 0.7941], ["O", 0.9324, 0.5506, 0.7999], ["Ca", 0.5938, 0.2714, 0.8735], ["O", 0.7771, 0.8147, 0.7007], ["O", 0.3619, 0.6495, 0.6793], ["Ca", 0.8236, 0.6335, 0.7088], ["Sc", 0.2136, 0.1736, 0.8794], ["Sc", 0.3724, 0.8292, 0.6691], ["O", 0.5056, 0.6575, 0.9129], ["Sc", 0.2386, 0.605, 0.8678], ["Ca", 0.0018, 0.3103, 0.8906], ["O", 0.5011, 0.9879, 0.9587], ["O", 0.1884, 0.9918, 0.9101], ["O", 0.1512, 0.2867, 0.8605], ["O", 0.3046, 0.38, 0.7432], ["Ca", 0.9819, 0.3437, 0.6563], ["Sc", 0.5191, 0.8465, 0.7677], ["Sc", 0.7195, 0.7228, 0.7741], ["Sc", 0.4476, 0.3056, 0.7203], ["Ca", 0.5448, 0.6693, 0.7046], ["O", 0.1367, 0.4602, 0.7849], ["Sc", 0.3283, 0.4952, 0.9391], ["Sc", 0.473, 0.4916, 0.8837], ["N", 0.6864, 0.3475, 0.9577], ["Sc", 0.1826, 0.6772, 0.9317], ["O", 0.823, 0.161, 0.96], ["O", 0.5668, 0.9672, 0.6786], ["O", 0.9667, 0.9599, 0.6352], ["O", 0.8347, 0.81, 0.9152], ["N", 0.3339, 0.1611, 0.9608]]}, "definitions": "The barrier for holes is the channel's valence edge less the insulator's, and that for electrons is the insulator's conduction edge less the channel's. By our own rule, the glass's valence edge passes over one filled level for every 20 anions, which in oxides usually puts it 0.2 to 0.7 eV under the highest, and with nitrogen can put it further. Its conduction edge passes over up to as many empty levels that are spread over fewer than ten atoms.", "run_times": ["r²SCAN and HSE06 on the channel's crystal (4 atoms): 11 s on 16 vCPUs (Intel Xeon).", "melt, quench and vibrations of the glass with PET-MAD, 6 runs (105 atoms): 922 to 1,402 s each on 4 vCPUs (AMD EPYC, Intel Xeon).", "r²SCAN relaxation of the glass in the DFT code, 6 runs (105 atoms): 171 to 815 s each on 16 vCPUs (AMD EPYC, Intel Xeon).", "levels of the glass in the DFT code, once with HSE06 and twice with dielectric-dependent PBE0, 6 runs (105 atoms): 298 to 610 s each on 16 vCPUs (AMD EPYC, Intel Xeon).", "melt and quench of the insulator on the channel with PET-MAD, 10 runs (291 atoms): 600 to 1,014 s each on 16 vCPUs (AMD EPYC, Intel Xeon).", "r²SCAN relaxation of the stack in the DFT code, 10 runs (381 atoms): 415 to 876 s each on 16 vCPUs (AMD EPYC, Intel Xeon)."]}